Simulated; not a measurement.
{"formula": "C7H6N4O2", "space_group": "P2_1/c", "property": "relaxed structure and formation energy", "method": {"name": "r²SCAN+rVV10", "program": "dft", "known_error": "On molecular and organic crystals with hydrogen in our tests, none with a Hubbard U, it put 14 formation energies 0.1 eV per atom below their measured enthalpies, and made volumes 5% too small, on average. Its competing phases and elements may have used any of our builds. Put on one zero, their energies agreed within 0.13 meV per atom in nine of ten, but about one magnetic run in fifty ended in another state."}, "notes": ["The hull is built from a list of measured and predicted phases of these elements, in the same method. Most of those were relaxed by a learned potential and then loosely by DFT, which in a few left the potential's cell as it was.", "The formation energy leaves out zero-point energy, which matters with so much hydrogen, and in our tests those of compounds rich in N–H bonds lay 0.06 to 0.19 eV per atom below their measured enthalpies.", "The cohesive energy is relative to free atoms, and not to free molecules.", "An organic compound can lie far above the hull and still keep, since its bonds change only over high barriers.", "The groups are judged by their atoms' distances, and leave out bonds to metals.", "A label such as C1 counts that element's sites, in the structure's order.", "The formation energy is relative to graphite, H₂ molecules, O₂ molecules and N₂ molecules.", "Our list of phases has no other structure of this formula, so none was compared.", "In a crystal of molecules, the gap in r²SCAN+rVV10 was typically 35 to 45% narrower than by G₀W₀ in our tests."], "structure": {"cell": {"a": 4.726, "b": 9.4, "c": 15.315, "beta": 92.56}, "sites": [["C", "4e", 0.0405, 0.2268, 0.2373], ["C", "4e", 0.0693, 0.1332, 0.1672], ["C", "4e", 0.2931, 0.7417, 0.4079], ["C", "4e", 0.3174, 0.1483, 0.5118], ["C", "4e", 0.3231, 0.6646, 0.8373], ["C", "4e", 0.4343, 0.6617, 0.5589], ["C", "4e", 0.4575, 0.0543, 0.6582], ["H", "4e", 0.1293, 0.5154, 0.0744], ["H", "4e", 0.1761, 0.2173, 0.296], ["H", "4e", 0.2281, 0.0501, 0.1718], ["H", "4e", 0.2577, 0.5908, 0.5439], ["H", "4e", 0.3714, 0.1017, 0.9273], ["H", "4e", 0.3885, 0.7272, 0.6153], ["O", "4e", 0.157, 0.1391, 0.4464], ["O", "4e", 0.4171, 0.5337, 0.2146], ["N", "4e", 0.0951, 0.6404, 0.4053], ["N", "4e", 0.155, 0.6726, 0.7652], ["N", "4e", 0.2907, 0.0582, 0.5816], ["N", "4e", 0.4692, 0.747, 0.9824]], "relaxed_in": "r²SCAN+rVV10", "before_relaxation": {"source": "a measured one from the Crystallography Open Database", "space_group": "P2_1/c", "cell": {"a": 4.82, "b": 9.782, "c": 15.323, "beta": 93.41}, "sites": [["C", "4e", 0.0245, 0.2187, 0.2357], ["C", "4e", 0.044, 0.1303, 0.1651], ["C", "4e", 0.3083, 0.7429, 0.4088], ["C", "4e", 0.3121, 0.1448, 0.5118], ["C", "4e", 0.3278, 0.669, 0.8376], ["C", "4e", 0.454, 0.6712, 0.5608], ["C", "4e", 0.4618, 0.0602, 0.6594], ["H", "4e", 0.153, 0.503, 0.0771], ["H", "4e", 0.154, 0.208, 0.289], ["H", "4e", 0.193, 0.059, 0.168], ["H", "4e", 0.29, 0.61, 0.552], ["H", "4e", 0.376, 0.125, 0.928], ["H", "4e", 0.422, 0.724, 0.611], ["O", "4e", 0.1518, 0.1314, 0.4468], ["O", "4e", 0.4303, 0.5228, 0.2171], ["N", "4e", 0.12, 0.6418, 0.408], ["N", "4e", 0.1599, 0.6815, 0.7649], ["N", "4e", 0.2922, 0.0599, 0.5831], ["N", "4e", 0.4834, 0.7419, 0.9837]]}}, "values": {"formation_energy_eV_per_atom": -0.248, "energy_above_hull_meV_per_atom": 180, "cohesive_energy_eV_per_atom": 5.14, "band_gap_eV": 2.48, "gap_is_direct": true, "least_direct_gap_eV": 2.48, "density_g_per_cm3": 1.74, "volume_Å3_per_atom": 8.94, "magnetic_order": "none", "covalent_groups_of_non_metals_per_formula_unit": {"C7H6N4O2": 1}, "dimensions_of_bonding": 0, "is_polar": false, "nearest_neighbours_Å": {"H–N": 1.03, "C–H": 1.08, "C–O": 1.22, "C–N": 1.32}, "neighbours": {"C1 and C2": "1 H at 1.08 Å, 1 N at 1.32 to 1.33 Å and 1 C at 1.40 Å (N–C–C 121 to 122°)", "C3": "2 N at 1.34 and 1.39 Å and 1 C at 1.41 Å", "C4": "1 O at 1.23 Å and 2 N at 1.37 Å", "C5": "1 N at 1.33 Å and 2 C at 1.41 and 1.47 Å", "C6": "3 H at 1.09 Å and 1 N at 1.47 Å", "C7": "1 O at 1.22 Å, 1 N at 1.38 Å and 1 C at 1.47 Å", "H1": "1 N at 1.03 Å, facing 1 O at 1.80 Å (N–H···O 176°)", "H2, H3, H4, H5 and H6": "1 C at 1.08 to 1.09 Å", "O1 and O2": "1 C at 1.22 to 1.23 Å", "N1 and N2": "2 C at 1.32 to 1.34 Å (116 to 117° apart)", "N3": "1 H at 1.03 Å and 2 C at 1.37 and 1.38 Å (C–N–C 127°)", "N4": "3 C (1 at 1.37, 1 at 1.39 and 1 at 1.47 Å)"}, "lowest_mixture_of_other_formulas": [{"formula": "NH4CH2O2N", "space_group": "Ibam", "share_of_atoms": 0.579, "formation_energy_eV_per_atom": -0.731, "structure_is_from": "the Materials Project"}, {"formula": "C", "share_of_atoms": 0.316}, {"formula": "N2", "space_group": "P4_2/mnm", "share_of_atoms": 0.105, "formation_energy_eV_per_atom": -0.047, "structure_is_from": "the Materials Project"}], "energy_above_that_mixture_meV_per_atom": 180}, "measured": ["Measured at 173 K: a = 4.820 Å, b = 9.782 Å, c = 15.323 Å and β = 93.41° (Journal of Molecular Structure, 2004; COD 1549448). The relaxed volume is 5.8% smaller. In the measured cell, the relaxed fractional coordinates put every atom but H within 0.14 Å of its measured place, and every H within 0.27 Å. A measured place of H is often rough, above all where it was found with X-rays, which hardly see H and put it too near the atom that it is bonded to."], "notes_on_the_results": {"notes": ["DFT reaches this structure both by itself and after a learned potential has taken the relaxation's first steps. No distortion of lower symmetry was looked for, except any that an order of spins or orbitals brings, so the crystal may be unstable against one.", "Its volume ends 6% smaller than in the measured structure from which it began. The calculation leaves out thermal and zero-point expansion.", "The strongest bonds, judged by their lengths, form separate C₇H₆O₂N₄ groups, and the shortest contact between those is H–O at 1.80 Å. Between atoms other than H it is O–N at 2.83 Å.", "No moments survive from a start with parallel spins.", "The band gap is direct, at the zone-boundary point k = (0.5, 0, 0). Here k is in the reciprocal axes of the conventional cell."]}, "run_times": {"relaxation_and_ground_state": ["The learned potential PET-MAD, first guess at the structure, which DFT may not use (76 atoms): 50 s on 4 vCPUs (AMD EPYC).", "r²SCAN+rVV10 single point, 2 runs (76 atoms, 16 k-points, spin-polarised): 40 to 62 s each on 16 vCPUs (Intel Xeon).", "r²SCAN+rVV10 relaxation, 4 runs (76 atoms): from 40 s (8 k-points, 11 steps) to 1.7 min (16 k-points, 15 steps) on 16 vCPUs (Intel Xeon), summing to 3.8 min.", "r²SCAN+rVV10 single point with band energies, 2 runs (76 atoms, 16 k-points): 31 s (bands at 31 k-points) and 87 s (bands at 56 k-points) on 16 vCPUs (Intel Xeon).", "Together these used 2.0 vCPU-hours."]}}